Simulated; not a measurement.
{"material": "amorphous Al₅₆Si₃₀P₁₄ oxide", "nominal_atomic_percent": {"Al": 20.07, "O": 64.16, "P": 5.02, "Si": 10.75}, "how_its_cells_were_made": "The learned potential PET-MAD-S 1.6 cooled 6 melts of about 101 atoms (starting temperature 3900 to 4300 K) at 86 to 94 K/ps, with its pressure corrected to DFT's, to 45% of their starting temperature, and then to 300 K in a few ps. VASP, in r²SCAN+rVV10 without spin, then relaxed each glass's atoms and volume at 0 K. Springs kept the hot anions from pairing. So fast a quench leaves more disorder than a real glass has, and the composition may really crystallise or unmix.", "cells": 6, "density": {"method": "The volume that VASP's r²SCAN+rVV10 gave after the learned potential's quench.", "known_error": "It was 4% from the measured density (root mean square) in 45 oxide glasses and dense films.", "caution": "Some of these results are doubtful; see the notes after them.", "g_per_cm3": 2.62, "notes_on_the_results": {"caution": ["In cell 5, 9% of the volume lies over 2.2 Å from any atom, where another cell of this glass has 0%. Such holes can put the density, the conductivity and the dielectric constants far under a dense film's."]}}, "thermal_conductivity": {"method": "Calculated by the harmonic theory of Allen and Feldman, in r²SCAN+rVV10 without spin, by our plane-wave PAW DFT code. That relaxed each cell's atoms again at its volume, to 0.003 eV/Å, and found its force constants by perturbation theory, at 500 eV and Γ. They were interpolated to 4×4×4 wavevectors, with the long-ranged forces of the Born charges. A mode's diffusivity sums its couplings to the others by the heat flux, and we gave that sum's delta function a Gaussian's standard deviation of 1.5 to 1.6 meV, which is four spacings of the lower half of the modes. The modes have Bose–Einstein statistics, and the structure is frozen at every temperature. Anharmonicity, the long free paths of sound waves, any electrons' heat and a film's interfaces are left out.", "known_error": "It usually reads low, and it failed its check on films. For about 55 bulk oxide glasses at room temperature, it gave a median 0.8 of the measured value, and 0.65 to 1.1 for eight in ten. About a quarter of those were measured as diffusivities, which we multiplied by our own heat capacities. For 19 oxide and nitride films the median was 0.8 too, but that range was 0.5 to 1.6, and it predicted the changes between one laboratory's films no better than assuming none. In–Zn and In–Ga–Zn oxides read 0.45 to 0.75, and no oxide of Hf or Zr could be checked. Other temperatures are nearly unchecked, and the cold values can be much lower still, as Si₃N₄'s was at 100 K.", "numerical_tests": "In tests on three to fourteen oxide cells each, other k-points, a higher cutoff or HSE06 moved the value at 300 K by under 2%. Twice the atoms moved Al₂O₃'s by 2%, and SiO₂'s by −1 ± 8%. VASP's force constants, with our own sum, agreed within 3% in two cells.", "at_300_k_w_per_m_k": 0.972, "its_standard_error_over_the_cells": 0.05, "by_cell_at_300_k_w_per_m_k": {"1": 0.953, "2": 1.02, "3": 1.09, "4": 0.961, "5": 0.747, "6": 1.06}, "thermal_diffusivity_at_300_k_mm2_per_s": 0.488, "by_temperature_w_per_m_k": {"100 K": 0.439, "150 K": 0.639, "200 K": 0.785, "250 K": 0.892, "300 K": 0.972, "400 K": 1.08, "500 K": 1.14, "600 K": 1.18}}, "minimum_thermal_conductivity": {"method": "Cahill and Pohl's formula, for comparison, with the speeds of sound from Voigt's averages of VASP's r²SCAN+rVV10 elastic constants. For those a learned potential proposed how the ions follow a strain.", "known_error": "For about 75 oxides and nitrides, the value at 300 K was a median 1.0 times the measured one, and 0.7 to 1.6 for eight in ten. Such cells' Young's moduli average about a fifth under the measured ones, so the speeds are probably a tenth low.", "longitudinal_and_transverse_speeds_km_per_s": [6.45, 3.73], "at_300_k_w_per_m_k": 1.2, "at_high_temperature_w_per_m_k": 1.4}, "thermodynamics": {"method": "Our harmonic sums over the same r²SCAN+rVV10 modes of our DFT code, at constant volume.", "known_error": "They weren't checked against measurements. They leave out anharmonicity, expansion, the glass transition and the configurational entropy.", "heat_capacity_j_per_g_k": {"100 K": 0.251, "150 K": 0.41, "200 K": 0.548, "250 K": 0.663, "300 K": 0.757, "400 K": 0.895, "500 K": 0.986, "600 K": 1.05}, "vibrational_entropy_at_300_k_j_per_k_and_mole_of_atoms": 13.9, "zero_point_energy_mev_per_atom": 98.7}, "vibrations": {"method": "Our sums over the same harmonic r²SCAN+rVV10 modes and Allen–Feldman diffusivities of our DFT code, with the cells pooled. A participation ratio is 1 where all atoms share a mode's energy equally.", "known_error": "They weren't checked against measurements. In four cells of various glasses, VASP's wavenumbers agreed within about 5 cm⁻¹ (root mean square). So small a cell describes the lowest band poorly, and overstates a localised mode's participation ratio.", "columns": ["per cent of the modes", "their mean diffusivity in mm²/s", "per cent of the conductivity at 300 K", "their mean participation ratio at Γ", "per cent of the infrared intensity at Γ, by the Born charges of every cell"], "by_wavenumber_per_cm": {"0 to 100": [4.5, 0.951, 13.9, 0.46, 0.2], "100 to 200": [11.8, 0.682, 25.5, 0.5, 1.0], "200 to 300": [12.9, 0.56, 21.4, 0.47, 2.7], "300 to 400": [13.0, 0.457, 15.9, 0.46, 6.2], "400 to 500": [11.5, 0.354, 9.5, 0.45, 9.9], "500 to 600": [8.8, 0.316, 5.5, 0.37, 8.6], "600 to 700": [8.0, 0.3, 3.8, 0.34, 8.6], "700 to 800": [8.1, 0.235, 2.4, 0.28, 11.0], "800 to 900": [4.4, 0.163, 0.7, 0.14, 9.7], "900 to 1000": [3.7, 0.104, 0.3, 0.08, 8.0], "1000 to 1100": [6.0, 0.143, 0.5, 0.13, 15.6], "1100 to 1200": [5.3, 0.225, 0.5, 0.14, 13.7], "1200 to 1300": [1.8, 0.213, 0.1, 0.08, 4.6], "1300 to 1400": [0.1, 0.053, 0.0, 0.02, 0.2]}}, "dielectric_response": {"method": "Perturbation theory in r²SCAN+rVV10 by our DFT code, on a shifted 2×2×2 mesh, with the ions' part from the harmonic modes at Γ. One soft mode can dominate that part in a cell, so these are medians over every cell.", "known_error": "These weren't themselves checked against measurements. In 356 oxide cells both constants were a median 2% above those of a method in VASP, whose static constant erred by about 25% against measured oxides. That one was 1.6 to 1.8 times too high for five of nine films with much La or Zr, and only 0.4 to 0.6 of the four highest measured constants, those of Nb₂O₅, SrTa₂O₆, LaLuO₃ and a bismuth borate.", "electronic_dielectric_constant": 2.44, "static_dielectric_constant": 5.9, "mean_born_charges_e": {"Al": 2.76, "O": -1.66, "P": 3.5, "Si": 3.16}}, "run_times": ["r²SCAN+rVV10 relaxation, perturbation theory with a field and Allen–Feldman sums in our DFT code, 6 runs (98 to 103 atoms): 330 to 464 s each on 16 vCPUs (AMD EPYC)."]}